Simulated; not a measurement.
{"formula": "BaZnOSe", "space_group": "P3m1", "property": "orbital make-up of the electronic states", "method": {"name": "r²SCAN, with Löwdin's projections of the states", "program": "our DFT code", "known_error": "In our tests on 61 crystals, our DFT code and VASP agreed within 0.05 eV on a centre and 1 point on a share nine times in ten, but another choice of orbitals often changes a share by 10 to 60% of itself, and typically moves a centre by 0.1 eV, or by 0.3 for an early metal's d and 0.7 for a metal's p."}, "notes": ["Our DFT code projects the states on free atoms' orbitals, made orthogonal by Löwdin's method, and our own script averages over energy, so counts and shares are approximate.", "A shell's centre is the mean energy of the middle 80% of its filled states, over all its element's atoms, and its marks are the means around their 10% and 90% points. Its count includes its share of the bonds, so a formally empty shell has one too.", "What a shell has below the lowest energy that is counted, as in the 2s bands of N, O and F, is left out, so its count can be short.", "In our tests against measurement (in arXiv:1505.05245 and arXiv:2007.11150), r²SCAN put the d states of Zn and Cd 1.6 to 3.2 eV too high.", "Energies are from the valence-band top, and states are counted down to −12 eV, or −17 for Ba 5p and Zn 3d. A shell may have gaps between its marks, so its centre is a mean and needn't be a level. Weight in a distant band can pull a mark far out, and the centre too.", "The shares of the highest filled and the lowest empty state are means over any states that are degenerate with them. Those within 0.3 eV can differ, since a flatter band nearby can outweigh that state.", "The empty d shell of Ba is projected on for the shares, and not for the counts.", "The d shell of Ba is wide enough to take in part of the neighbours' states, so its weight in the filled states can be too high.", "These states are calculated without spin–orbit coupling, which would split Ba 5p and Se 4p.", "The remaining notes are on the crystal's structure and ground state.", "The gap of an oxide of Zn, Cd, In or tetravalent Sn in r²SCAN is often half the real one."], "caution": "Some of these results are doubtful; see the notes after them.", "values": {"filled_shells": {"Ba 5p": {"electrons_per_atom": 5.8, "centre_eV": -11.0, "lower_mark_eV": -11.5, "upper_mark_eV": -10.1}, "Zn 3d": {"electrons_per_atom": 10.0, "centre_eV": -5.68, "lower_mark_eV": -5.8, "upper_mark_eV": -5.1}, "O 2p": {"electrons_per_atom": 5.4, "centre_eV": -1.42, "lower_mark_eV": -4.2, "upper_mark_eV": -0.4}, "Se 4p": {"electrons_per_atom": 5.2, "centre_eV": -1.68, "lower_mark_eV": -4.2, "upper_mark_eV": -0.4}}, "shares_within_0.3_eV_of_the_valence_band_top_percent": {"Se 4p": 60, "O 2p": 29, "Zn 3d": 4, "Ba 5d": 2, "the rest": 4}, "shares_within_0.3_eV_of_the_conduction_band_bottom_percent": {"Se 4p": 8, "O 2p": 6, "Ba 5d": 4, "the rest": 82}, "shares_of_the_highest_filled_state_percent": {"Se 4p": 82, "O 2p": 10, "Zn 3d": 6, "the rest": 2}, "shares_of_the_lowest_empty_state_percent": {"O 2p": 5, "Se 4p": 4, "Ba 5d": 3, "the rest": 87}}, "structure": {"cell": {"a": 4.149, "c": 6.158}, "sites": [["Ba", "1a", 0, 0, 0], ["Zn", "1b", "1/3", "2/3", 0.442], ["O", "1b", "1/3", "2/3", 0.1351], ["Se", "1c", "2/3", "1/3", 0.5842]], "relaxed_in": "r²SCAN", "starting_structure": "a calculated one from the Alexandria database"}, "ground_state": {"method": "r²SCAN", "program": "our DFT code", "energy_above_hull_meV_per_atom": 63, "magnetic_order": "none"}, "notes_on_the_results": {"notes": ["The highest energy at which Ba 5p holds most of the states is −10.56 eV, and the next band begins 4.65 eV above that.", "The rest of the states lies in shells that aren't named, such as most elements' outer s, or in no orbital, as between the atoms. At the conduction-band bottom it is so large that the named shells are a poor description. Most metals' empty p shells aren't projected on, so their neighbours' counts and shares take in part of that weight.", "The remaining notes are on the crystal's structure and ground state.", "Another structure of this formula, one from OQMD in space group P6_3mc, lies 25 meV per atom below the crystal."]}, "run_times": {"this_property": ["Our DFT code, r²SCAN single point with density of states, 2 runs (4 atoms, 196 k-points, 2,304-point k-mesh for the density of states): 29 s each on 4 vCPUs (AMD EPYC).", "Of these, the runs added for the analysis of the shells (methods run: r²SCAN) used 1.9 vCPU-minutes.", "Of these, the runs added for the analysis of the band edges (methods run: r²SCAN) used 1.9 vCPU-minutes.", "A calculation may also rest on runs that weren't added for it."]}}